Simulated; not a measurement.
{"formula": "LaRh2SnSb", "space_group": "P4/nmm", "property": "plasma frequency and Fermi velocity", "method": {"name": "r²SCAN", "program": "The DFT code and BoltzTraP2 26.3.1", "known_error": "In our tests on 28 metals, its plasma frequencies missed the measured ones by 13% in the median and were mostly too high, most of all in the magnets Fe and FeSn, at 1.7 and 2.6 times the measured."}, "notes": ["BoltzTraP2 interpolated the bands from 840 irreducible k-points. The sums over the Fermi surface are at 300 K, without spin–orbit coupling. The plasma frequency is Drude's, unscreened. All electrons are taken to have one mean free path λ, which isn't calculated. Correlations that make electrons heavier are left out.", "These are the figures of the magnetic order that is given, and can change much with that order.", "The remaining notes are on the crystal's structure and ground state.", "The magnetic orders were compared without spin–orbit coupling, which is strong on Rh, and can change which is lowest."], "caution": "The crystal's structure or ground state is in some doubt; see the notes after the results.", "values": {"plasma_frequency_eV": 3.66, "rms_fermi_velocity_1e5_m_per_s": 4.56, "resistivity_times_mean_free_path_1e-16_ohm_m2": 17.6, "lowest_plasma_frequency_eV": 2.23, "highest_plasma_frequency_eV": 4.2, "resistivity_times_mean_free_path_along_best_axis_1e-16_ohm_m2": 13.4, "resistivity_times_mean_free_path_along_worst_axis_1e-16_ohm_m2": 48.8}, "structure": {"origin_choice": 2, "cell": {"a": 4.477, "c": 10.82}, "sites": [["La", "2c", 0.25, 0.25, 0.2501], ["Rh", "2a", 0.75, 0.25, 0], ["Rh", "2c", 0.25, 0.25, 0.6328], ["Sn", "2b", 0.75, 0.25, 0.5], ["Sb", "2c", 0.25, 0.25, 0.8699]], "relaxed_in": "r²SCAN", "starting_structure": "a calculated one from the Open Quantum Materials Database"}, "ground_state": {"method": "r²SCAN", "program": "dft", "energy_above_hull_meV_per_atom": 0, "magnetic_order": "antiferromagnetic", "kind_of_order_is_decided_in_this_method": false}, "notes_on_the_results": {"notes": ["The plasma frequency is 4.20 eV in the ab plane and 2.23 along c, with a root mean square of 3.66. On their own k-mesh, these sums have 0.54 states per eV and atom at the Fermi level.", "The resistivity times λ is 13.4 × 10⁻¹⁶ Ω m² in the ab plane and 48.8 along c, with a harmonic mean of 17.6.", "The remaining notes are on the crystal's structure and ground state.", "The magnetic order is undecided, since the lowest states are too close to rank with confidence. DFT often gives a metal weak moments that the real one lacks, so this one's may not be real."]}, "run_times": {"this_property": ["r²SCAN single point with band energies, 11 runs (20 atoms, 256 k-points, spin-polarised): from 60 s (bands at 40 k-points) to 4.0 min (bands at 320 k-points) on 16 vCPUs (AMD EPYC), summing to 26 min.", "BoltzTraP2, band interpolation and Boltzmann transport, 5 runs (20 atoms, 32 bands): from 5 s (40 irreducible k-points) to 16 s (840 irreducible k-points) on 4 vCPUs (AMD EPYC), summing to 42 s.", "Together these used 7.0 vCPU-hours."]}}